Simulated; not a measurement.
{"formula": "InNbO3", "space_group": "R-3", "property": "Seebeck coefficient against doping and temperature", "of": {"carriers": "electrons"}, "method": {"name": "Boltzmann equation at a constant relaxation time, on r²SCAN's bands with spin–orbit coupling", "program": "The DFT code and BoltzTraP2 26.3.1", "known_error": "In our only tests with gaps over 1 eV in r²SCAN, on three oxides and TiCoSb, whose gaps reach 2.2 eV, it fell short of all 14 measured coefficients, typically by a third."}, "notes": ["BoltzTraP2 interpolated the bands from 328 k-points that symmetry leaves distinct, and misses further points near the edges by about 1 meV.", "Each mass is that of one parabolic band with as many electrons and the same conductivity or Seebeck coefficient. Those are of the electrons alone, and count the undoped crystal's own among them.", "The values without an axis are for grains of all orientations side by side.", "While one sign of carrier conducts, the coefficient depends on how the relaxation time changes with energy, and not on its length. The second set of values has scattering in proportion to the density of states, which in doped crystals missed measurements by more, nearly always falling short, and sometimes had the wrong sign.", "Doping only moves the Fermi level in the static crystal's bands, which is crude at 10²¹ per cm³. Phonon drag and polarons are left out, and whether the crystal can be so doped or so heated isn't calculated.", "The remaining notes are on the crystal's structure and ground state.", "The gap of an oxide of Zn, Cd, In or tetravalent Sn in r²SCAN is often half the real one."], "caution": "Some of these results are doubtful; see the notes after them.", "structure": {"cell": {"a": 5.294, "c": 21.86}, "sites": [["In", "6c", 0, 0, 0.1156], ["Nb", "6c", 0, 0, 0.3419], ["O", "18f", 0.003, 0.375, 0.95]], "relaxed_in": "r²SCAN", "starting_structure": "a calculated one from the Open Quantum Materials Database"}, "values": {"net_doping_per_cm3": [1e+18, 1e+19, 1e+20, 1e+21], "seebeck_coefficient_microvolt_per_K": {"300 K": [-721, -523, -325, -131], "600 K": [-774, -575, -377, -178], "900 K": [-360, -598, -407, -208]}, "seebeck_coefficient_with_scattering_by_density_of_states_microvolt_per_K": {"300 K": [-675, -477, -284, -113], "600 K": [-744, -552, -354, -159], "900 K": [575, -416, -387, -192]}, "seebeck_coefficient_by_axis_microvolt_per_K": {"a": {"300 K": [-724, -526, -328, -134], "600 K": [-778, -579, -381, -182], "900 K": [-318, -602, -412, -214]}, "c": {"300 K": [-716, -518, -320, -126], "600 K": [-766, -567, -369, -168], "900 K": [-462, -589, -395, -195]}}, "conductivity_over_relaxation_time_1e18_per_ohm_m_s": {"300 K": [0.019, 0.19, 1.9, 17], "600 K": [0.014, 0.14, 1.4, 13], "900 K": [0.017, 0.11, 1.1, 9.8]}, "conductivity_over_relaxation_time_by_axis_1e18_per_ohm_m_s": {"a": {"300 K": [0.018, 0.18, 1.8, 17], "600 K": [0.014, 0.14, 1.4, 13], "900 K": [0.018, 0.11, 1.1, 10]}, "c": {"300 K": [0.02, 0.2, 2.0, 17], "600 K": [0.014, 0.14, 1.4, 13], "900 K": [0.014, 0.1, 1.0, 9.3]}}, "undoped_seebeck_coefficient_microvolt_per_K": {"600 K": 448, "900 K": 349}, "undoped_seebeck_coefficient_with_scattering_by_density_of_states_microvolt_per_K": {"600 K": 885, "900 K": 589}, "undoped_seebeck_coefficient_by_axis_microvolt_per_K": {"a": {"600 K": 504, "900 K": 384}, "c": {"600 K": 282, "900 K": 237}}, "undoped_conductivity_over_relaxation_time_1e18_per_ohm_m_s": {"600 K": 0.00034, "900 K": 0.019}, "undoped_conductivity_over_relaxation_time_by_axis_1e18_per_ohm_m_s": {"a": {"600 K": 0.00038, "900 K": 0.021}, "c": {"600 K": 0.00026, "900 K": 0.013}}, "undoped_carriers_of_each_sign_per_cm3": {"600 K": 5600000000000000.0, "900 K": 3.4e+17}, "fermi_level_above_the_conduction_band_bottom_eV": {"300 K": [-0.16, -0.1, -0.03, 0.04], "600 K": [-0.37, -0.25, -0.13, 0.01], "900 K": [-0.59, -0.42, -0.24, -0.04]}, "conductivity_mass_in_electron_masses": {"300 K": [1.5, 1.5, 1.5, 1.7], "600 K": [2.0, 2.0, 2.0, 2.2], "900 K": [2.6, 2.6, 2.6, 2.9]}, "seebeck_mass_in_electron_masses": {"300 K": [5.8, 5.8, 5.8, 5.1], "600 K": [4.4, 4.4, 4.3, 3.9], "900 K": [3.7, 3.7, 3.7, 3.4]}, "highest_power_factor_over_relaxation_time_1e10_W_per_m_K2_s": {"300 K": 32, "600 K": 40, "900 K": 42}, "doping_at_that_power_factor_per_cm3": {"300 K": 6e+20, "600 K": 9e+20, "900 K": 1e+21}, "seebeck_coefficient_at_that_power_factor_microvolt_per_K": {"300 K": -179, "600 K": -191, "900 K": -208}, "gap_of_these_bands_eV": 1.08}, "ground_state": {"method": "r²SCAN", "program": "dft", "energy_above_hull_meV_per_atom": 61, "magnetic_order": "none"}, "notes_on_the_results": {"notes": ["The undoped crystal's own electrons and holes change the coefficient by 10 μV/K or more up to 10¹⁸ per cm³ at 900 K, and the second set's often at heavier doping and lower temperature too. Those values hang on the gap, and on giving electrons and holes the same relaxation time. r²SCAN usually makes a gap too narrow. HSE06 gives these bands a gap of 1.53 eV.", "The bands have a gap of 1.08 eV, against a gap of 1.09 eV without spin–orbit coupling.", "Within 0.3 eV of their bottom, the conduction bands have minima at a point near k = (0.49, 0.02, 0) (6 valleys) and at the zone-boundary point k = (0.5, 0, 0.5) (3 valleys, 0.17 eV higher). Here k is in the reciprocal axes of the conventional cell. Valleys with a barrier of under 15 meV between them count as one.", "The undoped values hang on the gap, and the coefficient above all on the assumption that electrons and holes have the same relaxation time. At 600 K they hold only for a perfect crystal, since a real one's defects can outnumber so few carriers. At 600 K the coefficient can be tens of μV/K off, since the sums count no state over 18 kT from the Fermi level. At 300 K the gap is too wide for the sums to give them.", "The highest power factor is sought among the dopings of 10¹⁷ to 10²¹ per cm³ that give the coefficient the carriers' own sign, and leave the Fermi level within 0.5 eV of the gap. At 900 K it is still rising at one of those limits.", "The remaining notes are on the crystal's structure and ground state.", "The crystal's relaxation moved far from the starting structure."]}, "run_times": {"this_property": ["r²SCAN+SOC single point with band energies, 3 runs (10 atoms, 81 k-points): from 10 s (bands at 35 k-points) to 28 s (bands at 201 k-points) on 16 vCPUs (AMD EPYC), summing to 63 s.", "BoltzTraP2, band interpolation and Boltzmann transport (10 atoms, 7 bands, 328 irreducible k-points): 6 s on 4 vCPUs (Intel Xeon).", "BoltzTraP2, band interpolation and search for valleys (10 atoms, 7 bands, 328 irreducible k-points): 3 s on 4 vCPUs (Intel Xeon).", "Together these used 17 vCPU-minutes."]}}